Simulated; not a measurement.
{"title": "Ge (second layer) + Si (top layer) → Ge (top layer) + Si (second layer), on Si(001)-2×1", "sort": "direct exchange between the top two layers", "process": "epitaxy on Si from the vapour, or its doping, pretreatment or contamination", "equation": "Ge (second layer) + Si (top layer) → Ge (top layer) + Si (second layer)", "surface": "Si(001)-2×1: rows of dimers, eight to a cell. It is clean.", "series": [{"series": "direct exchange between the top two layers, as the dopant changes (crystal: Si; face: (001)-2×1; cover: none)", "what_changes": "the dopant", "here": "Ge"}, {"series": "direct exchange between the top two layers, as the cover changes (dopant: Ge; crystal: Si; face: (001)-2×1)", "what_changes": "the cover", "here": "none"}, {"series": "direct exchange between the top two layers, as the strain changes (dopant: Ge; crystal: Si; face: (001)-2×1; cover: none)", "what_changes": "the strain", "here": "none"}], "method": {"slab": "The slab has 7 atomic layers, and was built at the bulk's r²SCAN+rVV10 lattice constants. Its lowest two layers are held, as is the underside's ending of H. The top's reconstruction and cover were chosen, and weren't tested against others. For this record DFT relaxed all but the 64 held atoms of the slab's 144 (GeSi₁₁₁H₃₂), in a periodic cell of 15.37 by 15.37 Å at 90° (2.36 nm²) that is 22.5 Å high.", "dft": "Plane-wave PAW DFT in our DFT code, with a cutoff of 510 eV (around which the plane waves fade out), the single k-point (0.25, 0.25), Gaussian smearing of 0.02 eV and a dipole correction. Structures were converged on r²SCAN+rVV10's own forces, to 0.03 eV/Å unless a doubt says otherwise, by our optimiser, in which a learned potential only chooses the next point. Each energy is then a single point with a search for lower electronic states, magnetic ones included. The values in HSE06-D3(BJ), rev-vdW-DF2 and RPBE are such single points on r²SCAN+rVV10's structures, and not those methods' own minima or saddles. RPBE has no dispersion term, so can put a state that dispersion binds, as it does a large adsorbed molecule, far too high.", "search": "Paths were searched with the potential PET-MAD (PET-MAD-S 1.6, learned from r²SCAN without spin), with D3(BJ) added. It relaxed 32 chains of images to 2 given ends, and found 32 paths, repeats included. DFT's path ran on past the finished exchange, to an end that was little or no lower, and that tail is left out. 4 of the lowest paths were then tried in DFT. The record gives one that runs downhill from the gas if there is one, and otherwise the lowest, preferring those without side reactions. Each saddle has a negative curvature in DFT, and was followed down on both sides. A lower path, or another reaction altogether, may exist.", "zero_point_terms": "They are harmonic, from the vibrations of 7 atoms at and around the reacting bonds, with all the others held. Each is for r²SCAN+rVV10's own states, and needn't suit a method whose value is between others.", "warnings": "The optimiser's points go through the program's interface for dynamics, which can warn of a trajectory's energy whenever the search jumps to an unrelated structure. A real change of electronic state at a given structure shows against its single point, and is then listed as a doubt."}, "known_errors": ["This sort of step hasn't been checked against measurements. Where 17 of our saddles' energies from the gas were set against experiments, mostly for small molecules on silicon and metals, r²SCAN+rVV10 was off by 0.38 eV on average (70% of their mean size), and too low in 16. On the same structures the error was 0.30 eV (55%) in rev-vdW-DF2, 0.28 eV (51%) in RPBE.", "In 94 random steps of this kind, a second search with two to four times the tries found a path more than 0.1 eV lower, or one with no barrier, in 6, where barriers averaged 1.0 eV. Six slower ones hadn't ended, and neither search can find a mechanism that wasn't among its routes.", "On our structures, mostly of non-metals, VASP's single points repeated 133 of r²SCAN+rVV10's barriers to 0.008 eV on average (1% of their mean size), and 159 reaction energies to 0.012 eV (1%). A finer k-mesh moved such values by under 0.01 eV on average (under 1%), and by 0.17 eV at most.", "Energies are electronic ones, extrapolated to no smearing, with no zero-point, thermal or entropy terms and no spin–orbit coupling. They hold for this slab and coverage, and the slab's size wasn't varied for this case."], "doubts": ["Some of these results are doubtful; see the notes after them."], "reacting_bonds": {"site_and_mechanism": "the two bonded atoms swap places directly, with no adatom or vacancy to help"}, "outcome": "4 saddles were found on the path.", "values": [{"quantity": "barrier", "definition": "The energy of saddle 2 less that of the surface before the step. It's the path's largest rise from a minimum to a later saddle.", "eV": {"r²SCAN+rVV10": 1.66, "HSE06-D3(BJ)": 1.71, "rev-vdW-DF2": 1.34, "RPBE": 1.39}, "agreement": "The slab's 3 methods with dispersion span 0.37 eV, or 22% of r²SCAN+rVV10's value.", "zero_point_term_to_add_eV": {"r²SCAN+rVV10": -0.03}}, {"quantity": "reverse barrier", "definition": "The energy of saddle 2 less that of the path's end. It's the largest such rise on the way back from the path's end.", "eV": {"r²SCAN+rVV10": 1.81, "HSE06-D3(BJ)": 1.79, "rev-vdW-DF2": 1.54, "RPBE": 1.58}, "agreement": "The slab's 3 methods with dispersion span 0.27 eV, or 15% of r²SCAN+rVV10's value.", "zero_point_term_to_add_eV": {"r²SCAN+rVV10": -0.04}}, {"quantity": "reaction energy", "definition": "The energy of the path's end less that of the surface before the step. It's negative where the step releases energy. The product is the minimum in which this path ends, and may not be the lowest.", "eV": {"r²SCAN+rVV10": -0.15, "HSE06-D3(BJ)": -0.08, "rev-vdW-DF2": -0.2, "RPBE": -0.19}, "agreement": "The slab's 3 methods with dispersion agree on the sign, and span 0.12 eV, or 80% of r²SCAN+rVV10's value. RPBE, without dispersion, has the same sign as r²SCAN+rVV10.", "zero_point_term_to_add_eV": {"r²SCAN+rVV10": 0.0}}, {"quantity": "reaction energy to the lowest product found", "definition": "The same equation's energy, to the lowest product of a separate search over sites and conformers, which was built by rule and relaxed by DFT. No path to that product was calculated. This case's series take this value. In it Ge23 is bonded to Si8, Si7 and Si19; Si7 is bonded to Si11, Si39, Si38 and Ge23.", "eV": {"r²SCAN+rVV10": -0.33, "HSE06-D3(BJ)": -0.31, "rev-vdW-DF2": -0.38, "RPBE": -0.41}, "agreement": "The slab's 3 methods with dispersion agree on the sign, and span 0.07 eV, or 21% of r²SCAN+rVV10's value. RPBE, without dispersion, has the same sign as r²SCAN+rVV10."}], "rate_constants": {"about": "log₁₀ of rates in s⁻¹ over one saddle at one site, by harmonic transition-state theory. Each takes its method's energies, and r²SCAN+rVV10's quantum vibrations of the atoms that the zero-point terms cover, with those under 50 cm⁻¹ raised to that. The spread is that of the methods with dispersion. It isn't the whole error, since tunnelling, other paths, anharmonic motion and the other atoms' entropy are left out. None is given where a barrier is too low for the theory, or from a molecule that the method binds by under 3kT. They haven't been checked against measurements, and aren't rates of growth or etching.", "tables": [{"of": "From the surface before the step over saddle 2.", "rates": [{"celsius": 400, "log10_per_second": {"r²SCAN+rVV10": 1.0, "HSE06-D3(BJ)": 0.6, "rev-vdW-DF2": 3.4, "RPBE": 3.1}, "spread_in_decades": 2.8}, {"celsius": 600, "log10_per_second": {"r²SCAN+rVV10": 3.8, "HSE06-D3(BJ)": 3.6, "rev-vdW-DF2": 5.7, "RPBE": 5.4}, "spread_in_decades": 2.1}, {"celsius": 800, "log10_per_second": {"r²SCAN+rVV10": 5.6, "HSE06-D3(BJ)": 5.4, "rev-vdW-DF2": 7.1, "RPBE": 6.9}, "spread_in_decades": 1.7}, {"celsius": 1000, "log10_per_second": {"r²SCAN+rVV10": 6.8, "HSE06-D3(BJ)": 6.6, "rev-vdW-DF2": 8.1, "RPBE": 7.9}, "spread_in_decades": 1.5}]}, {"of": "Backwards from the path's end over saddle 2.", "rates": [{"celsius": 400, "log10_per_second": {"r²SCAN+rVV10": -0.1, "HSE06-D3(BJ)": 0.1, "rev-vdW-DF2": 1.9, "RPBE": 1.7}, "spread_in_decades": 2.0}, {"celsius": 600, "log10_per_second": {"r²SCAN+rVV10": 3.0, "HSE06-D3(BJ)": 3.1, "rev-vdW-DF2": 4.6, "RPBE": 4.4}, "spread_in_decades": 1.6}, {"celsius": 800, "log10_per_second": {"r²SCAN+rVV10": 4.9, "HSE06-D3(BJ)": 5.0, "rev-vdW-DF2": 6.2, "RPBE": 6.1}, "spread_in_decades": 1.3}, {"celsius": 1000, "log10_per_second": {"r²SCAN+rVV10": 6.3, "HSE06-D3(BJ)": 6.4, "rev-vdW-DF2": 7.4, "RPBE": 7.2}, "spread_in_decades": 1.1}]}]}, "notes": ["HSE06-D3(BJ)'s values are less sure, since the program warned of the surface before the step, saddle 1, saddle 2, saddle 3, saddle 4 and the path's end (dispersion reference change)."], "states": {"about": "All of these are r²SCAN+rVV10's, unless a key names another method. An atom's number is its place in the cell, and a bonded neighbour is any atom within about 1.3 times the sum of the covalent radii, which at a saddle can be a mere contact. Energies count from the surface before the step, with any arriving gas far away. An imaginary wavenumber is from DFT's curvature along a direction that the optimiser's model gave, so its size is a lower limit. Bader's charges are left out where their basins were doubtful, and on a slab with covalent bonds between like atoms, where their signs can mislead. Löwdin's are on another scale, and are too positive by the electrons that their orbitals miss, as their mean shows. Atoms' moments are Hirshfeld's. A slab's gap and edges are those of the whole thin slab at its k-points, surface states and underside included, so they aren't the material's own. Those points omit Γ, so they can overstate even the slab's gap, and serve only to compare states. The dipole is the whole cell's, and is positive where its positive end is on top.", "in_order": [{"state": "the surface before the step", "is": "a minimum", "energy_eV": 0.0, "bonded_neighbours_Å": {"Si11": "Si27 2.33, Si12 2.34, Ge23 2.37", "Ge23": "Si11 2.37, Si38 2.42, Si39 2.44, Si7 2.44"}, "loewdin_charges_e": {"Si11": 0.27, "Ge23": -0.06, "mean of all atoms": 0.04}, "gap_eV": {"r²SCAN+rVV10": 0.59, "HSE06-D3(BJ)": 0.97}, "band_edges_from_the_vacuum_eV": {"r²SCAN+rVV10": {"highest_filled": -5.34, "lowest_empty": -4.76}, "HSE06-D3(BJ)": {"highest_filled": -5.51, "lowest_empty": -4.54}}, "dipole_e_Å": -0.33}, {"state": "the path's start", "is": "a minimum", "energy_eV": 0.0}, {"state": "saddle 1", "is": "a saddle", "energy_eV": 1.04, "imaginary_wavenumber_per_cm": 52, "bonded_neighbours_Å": {"Si11": "Si12 2.38, Si27 2.39, Si39 2.43, Ge23 2.42", "Ge23": "Si7 2.38, Si11 2.42, Si38 2.51"}, "loewdin_charges_e": {"Si11": 0.09, "Ge23": -0.15, "mean of all atoms": 0.04}, "moments_muB": {"cell": 0.0, "Si12": -0.47, "Si8": 0.36, "Ge23": 0.11}, "gap_eV": {"r²SCAN+rVV10": 0.4, "HSE06-D3(BJ)": 0.67}, "dipole_e_Å": -0.23, "other_bonds_since_the_reactants": "Si11–Si39 formed, and Ge23–Si39 parted"}, {"state": "intermediate 1", "is": "a minimum", "energy_eV": 0.99, "other_bonds_since_the_reactants": "Si11–Si39 and Si12–Si39 formed, and Ge23–Si39 parted"}, {"state": "saddle 2", "is": "a saddle", "energy_eV": 1.66, "imaginary_wavenumber_per_cm": 25, "bonded_neighbours_Å": {"Si11": "Ge23 2.42, Si39 2.42, Si38 2.47, Si27 2.51", "Ge23": "Si7 2.38, Si11 2.42"}, "loewdin_charges_e": {"Si11": 0.06, "Ge23": 0.09, "mean of all atoms": 0.04}, "gap_eV": {"r²SCAN+rVV10": 0.55, "HSE06-D3(BJ)": 0.87}, "dipole_e_Å": -0.2, "other_bonds_since_the_reactants": "Si11–Si38 and Si11–Si39 formed, and Si11–Si12, Ge23–Si38 and Ge23–Si39 parted"}, {"state": "intermediate 2", "is": "a minimum", "energy_eV": 1.17, "other_bonds_since_the_reactants": "Si11–Si38, Si11–Si39, Si12–Ge23 and Si12–Si39 formed, and Ge23–Si38 and Ge23–Si39 parted"}, {"state": "saddle 3", "is": "a saddle", "energy_eV": 1.21, "imaginary_wavenumber_per_cm": 116, "bonded_neighbours_Å": {"Si11": "Si39 2.42, Si38 2.44, Si27 2.52, Si12 2.85, Ge23 2.43", "Ge23": "Si11 2.43, Si7 2.49, Si12 2.61"}, "loewdin_charges_e": {"Si11": 0.08, "Ge23": -0.05, "mean of all atoms": 0.04}, "moments_muB": {"cell": 0.0, "Si15": 0.28, "Si16": -0.27}, "gap_eV": {"r²SCAN+rVV10": 0.43, "HSE06-D3(BJ)": 0.74}, "dipole_e_Å": -0.21, "other_bonds_since_the_reactants": "Si11–Si38, Si11–Si39, Si12–Ge23 and Si12–Si39 formed, and Ge23–Si38 and Ge23–Si39 parted"}, {"state": "intermediate 3", "is": "a minimum", "energy_eV": 1.14, "other_bonds_since_the_reactants": "Si11–Si38, Si11–Si39, Si12–Ge23 and Si12–Si39 formed, and Ge23–Si38 and Ge23–Si39 parted"}, {"state": "saddle 4", "is": "a saddle", "energy_eV": 1.36, "imaginary_wavenumber_per_cm": 110, "bonded_neighbours_Å": {"Si11": "Si39 2.34, Si38 2.41, Si7 2.56, Ge23 2.41", "Ge23": "Si11 2.41, Si12 2.57, Si7 2.59"}, "loewdin_charges_e": {"Si11": 0.1, "Ge23": 0.02, "mean of all atoms": 0.04}, "gap_eV": {"r²SCAN+rVV10": 0.41, "HSE06-D3(BJ)": 0.71}, "dipole_e_Å": -0.17, "other_bonds_since_the_reactants": "Si7–Si11, Si11–Si38, Si11–Si39, Si12–Ge23 and Si15–Si43 formed, and Si11–Si12, Si11–Si27, Ge23–Si38 and Ge23–Si39 parted"}, {"state": "the path's end", "is": "a minimum", "energy_eV": -0.15, "bonded_neighbours_Å": {"Si11": "Si39 2.34, Si38 2.39, Si7 2.39, Ge23 2.47", "Ge23": "Si12 2.42, Si27 2.45, Si11 2.47"}, "loewdin_charges_e": {"Si11": 0.09, "Ge23": -0.16, "mean of all atoms": 0.04}, "gap_eV": {"r²SCAN+rVV10": 0.58, "HSE06-D3(BJ)": 0.94}, "dipole_e_Å": -0.32, "other_bonds_since_the_reactants": "Si7–Si11, Si11–Si38, Si11–Si39, Si12–Ge23 and Ge23–Si27 formed, and Si7–Ge23, Si11–Si12, Si11–Si27, Ge23–Si38 and Ge23–Si39 parted"}]}, "structures": {"about": "Positions in Å of the reacting groups and the atoms that hold them, with the vacuum along +z. The slab is periodic in its plane, so two bonded atoms may be printed a cell apart. The minima and saddles are r²SCAN+rVV10's.", "the path's start": "Si7 8.34 3.80 15.31; Si11 8.70 7.72 14.56; Si12 10.92 7.69 15.27; Ge23 7.76 5.66 13.84; Si27 7.80 9.73 13.81; Si38 5.73 5.77 12.54; Si39 9.62 5.77 12.27", "saddle 1": "Si7 8.44 3.83 14.55; Si11 8.50 7.22 14.19; Si12 10.73 7.61 14.91; Ge23 6.86 5.58 14.88; Si27 7.82 9.45 13.66; Si38 5.72 5.68 12.64; Si39 9.65 6.05 12.39", "saddle 2": "Si7 8.50 3.83 14.78; Si11 7.79 6.74 13.80; Si12 10.55 7.60 14.97; Ge23 7.10 5.49 15.76; Si27 7.72 9.25 13.63; Si38 5.82 5.90 12.56; Si39 9.60 5.89 12.44", "saddle 3": "Si7 8.82 4.05 15.00; Si11 7.78 6.75 13.75; Si12 10.41 7.25 14.72; Ge23 8.39 6.26 16.05; Si27 7.70 9.26 13.54; Si38 5.80 5.91 12.58; Si39 9.60 5.93 12.39", "saddle 4": "Si7 8.56 4.12 15.01; Si11 7.88 6.25 13.74; Si12 10.52 7.38 14.79; Ge23 8.48 6.48 16.06; Si27 7.66 9.26 13.76; Si38 5.81 5.86 12.56; Si39 9.68 5.83 12.29", "the path's end": "Si7 8.26 3.88 15.22; Si11 7.81 5.78 13.83; Si12 10.48 7.73 14.56; Ge23 8.21 7.65 15.39; Si27 7.77 9.49 13.83; Si38 5.78 5.77 12.57; Si39 9.54 5.78 12.27"}, "notes_on_the_results": {"doubts": ["In at least one state a bare dimer is flat, with opposed spins, where the clean face's are buckled. ", "The program warned of the lowest product in HSE06-D3(BJ) (dispersion reference change)."]}, "run_times": ["r²SCAN+rVV10 relaxation in our DFT code, with the learned potential PET-MAD choosing the steps, 6 runs (144 atoms): 33 to 107 s each on 16 vCPUs (AMD EPYC).", "r²SCAN+rVV10 single point in our DFT code, with a search for lower electronic states, 30 runs (144 atoms): 109 to 852 s each on 16 vCPUs (AMD EPYC, Intel Xeon).", "search for the step's paths with the learned potential PET-MAD and D3(BJ) (144 atoms): 2,788 s on 16 vCPUs (AMD EPYC).", "r²SCAN+rVV10 search for saddles and their ends in our DFT code, with the learned potential PET-MAD choosing the steps, 2 runs (144 atoms): 2,999 to 18,596 s each on 16 vCPUs (AMD EPYC).", "rev-vdW-DF2 single point in our DFT code, with a search for lower electronic states, 2 runs (144 atoms): 92 to 96 s each on 16 vCPUs (AMD EPYC).", "RPBE single point in our DFT code, with a search for lower electronic states, 2 runs (144 atoms): 65 to 73 s each on 16 vCPUs (AMD EPYC).", "HSE06-D3(BJ) single point in our DFT code, with a search for lower electronic states, 2 runs (144 atoms): 19 to 21 s each on one H200.", "rev-vdW-DF2 single points on 5 structures in our DFT code, with a search for lower electronic states (144 atoms): 1,174 s on 16 vCPUs (Intel Xeon).", "RPBE single points on 5 structures in our DFT code, with a search for lower electronic states (144 atoms): 518 s on 16 vCPUs (AMD EPYC).", "HSE06-D3(BJ) single points on 5 structures in our DFT code, with a search for lower electronic states (144 atoms): 99 s on one H200.", "r²SCAN+rVV10 force constants by finite differences in our DFT code, 6 runs (144 atoms): 504 to 4,507 s each on 16 vCPUs (AMD EPYC, Intel Xeon)."]}